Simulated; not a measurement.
{"formula": "Ni8As", "space_group": "I4/mmm", "property": "magnetocrystalline anisotropy and orbital moments", "method": {"name": "r²SCAN with spin–orbit coupling, in the projected form, by second variation, summed by tetrahedra, without the spins' canting", "program": "dft", "known_error": "On 20 ferromagnetic metals in our tests, given their measured structures and orders, it had the measured easy direction for 16 and the anisotropy constant within a factor of two for 10, but another order can reverse its sign. r²SCAN has no unique form for spins that can tilt. On 60 random magnets with small cells, in the DFT code but with smearing, older PAW data and coarser k-meshes, the spin–orbit part in its multicollinear form, which we trust less, differed from the projected form's by a median of 21%, and had the other sign for 6."}, "notes": ["The anisotropy is for 0 K, and includes the dipolar energy. We haven't tested the orbital moments against measurements.", "An element's sites are numbered as they come in the structure.", "The remaining notes are on the crystal's structure and ground state.", "r²SCAN can give a metal moments that are too large, or that the real one lacks, and can choose the wrong order."], "structure": {"cell": {"a": 7.414, "c": 3.539}, "sites": [["Ni", "8h", 0.3328, 0.3328, 0], ["Ni", "8i", 0.3353, 0, 0], ["As", "2a", 0, 0, 0]], "relaxed_in": "r²SCAN", "starting_structure": "a calculated one from the Alexandria database"}, "values": {"anisotropy_constant_MJ_per_m3": -0.77, "anisotropy_energy_meV_per_magnetic_atom": -0.059, "easy_plane_at_right_angles_to": "c", "direction_is_clear_of_the_k_point_error": true, "field_that_turns_it_out_of_the_plane_T": 3.9, "spin_magnetisation_T": 0.49, "orbital_moments_μB": {"spins along c": {"Ni1": 0.033, "Ni2": 0.039}, "spins along a": {"Ni1": 0.028, "Ni2": 0.043}}}, "ground_state": {"method": "r²SCAN", "program": "dft", "energy_above_hull_meV_per_atom": 46, "magnetic_order": "ferromagnetic"}, "notes_on_the_results": {"notes": ["Spin–orbit coupling is added to the collinear state by second variation. In r²SCAN the spin moments within atomic spheres are Ni1 0.49, Ni2 0.65 μB.", "The spins lie in the plane at right angles to c. Along c they cost 0.059 meV per magnetic atom more, so K = −0.77 MJ/m³, to within about 0.05 from the k-points and how they are summed.", "In meV per magnetic atom, the energy along a less that along c is made of −0.062 from spin–orbit coupling in second variation with smearing, +0.003 from removing the smearing and +0.000 from the dipolar fields between the atoms (without a sample's shape). Half the change in each element's spin–orbit energy is Ni −0.060, As −0.002. That splits what two elements cause together equally between them, and would add up to the first part if second order were exact.", "Orbital moments are means over a site's atoms, projected on orthogonalised (Löwdin) atomic orbitals, in second variation, and positive where parallel to the atom's spin.", "As a magnet it has no easy axis, and so no magnetic hardness.", "The dipolar part is summed over the spin density of the run without spin–orbit coupling. It leaves out each atom's field on itself, taking an atom to be all the points that lie nearest to it.", "In its projected form, r²SCAN sees the spin density only along the direction that is being tested, so a tilt of the spins away from that direction has no exchange field. Symmetry lets the spins cant when they lie along some of these directions. The projected form leaves out the energy of that canting, which can exceed the whole anisotropy, and reverse its sign.", "The finest k-mesh has 3,000 points. The directions' energies are summed on it by tetrahedra, which have no smearing but converge more slowly with the k-mesh. The density, the spin and orbital moments and the elements' shares have a Gaussian smearing of 0.1 eV. The PAW data and the cutoff, of 528 eV, are the defaults of the DFT code."]}, "run_times": {"this_property": ["r²SCAN single point (9 atoms, 375 k-points, spin-polarised): 11 s on 4 vCPUs (Intel Xeon).", "NumPy and SciPy, dipolar sum over the spin density: 3 s on 4 vCPUs (Intel Xeon).", "r²SCAN single point with force-theorem magnetic anisotropy, continued from the converged state (9 atoms, 375 k-points, 3,000-point k-mesh for the non-self-consistent bands, spin-polarised): 1.7 min on 4 vCPUs (Intel Xeon).", "Together these used 7.7 vCPU-minutes."]}}